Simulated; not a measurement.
{"formula": "BaO", "space_group": "P6_3/m", "property": "band gap", "method": {"name": "HSE06, without phonons or spin–orbit coupling, but for the values that name the coupling", "program": "dft", "known_error": "In our tests on 150 semiconductors to which it gave 1 to 4 eV, HSE06 missed the measured gap by 0.3 eV on average, and was up to about 1 eV too narrow in ionic ones."}, "notes": ["HSE06's band edges were sought on its k-mesh, at points where the ground state's bands lie at or near their edges, and where its own levels pointed to a narrower gap. So a place that symmetry doesn't fix is usually taken from those bands, and is only rough.", "Coordinates of k are in the reciprocal axes of the conventional cell."], "values": {"band_gap_eV": 2.43, "gap_type": "indirect", "valence_top_at": "near k = (0, 0, 0.36)", "conduction_bottom_at": "Γ", "least_direct_gap_eV": 2.62, "least_direct_gap_at": "Γ", "band_gap_with_spin_orbit_eV": 2.42}, "measured": ["Measured on BaO (phase not stated): band gap 3.98 eV (2 K, direct, at X).", "Measured on BaO (Fm-3m): band gap 4.2 eV (single crystal).", "Measured on BaO (NaCl type, Fm-3m): smallest direct gap 3.98 eV (single crystal, 2 K, direct gap at X point)."], "structure": {"cell": {"a": 9.959, "c": 4.404}, "sites": [["Ba", "6h", 0.0792, 0.4036, 0.25], ["O", "6h", 0.0738, 0.6576, 0.25]], "relaxed_in": "r²SCAN+rVV10", "starting_structure": "a calculated one from the Alexandria database"}, "ground_state": {"method": "r²SCAN+rVV10", "program": "dft", "energy_above_hull_meV_per_atom": 211, "band_gap_eV": 1.32, "magnetic_order": "none"}, "notes_on_the_results": {"notes": ["The gap with spin–orbit coupling is HSE06's, less the 0.01 eV that the coupling takes from the gap in r²SCAN on this structure.", "The remaining notes are on the crystal's structure and ground state.", "The crystal lies 211 meV per atom above another structure of this formula, a measured one (COD 9008599) in space group Fm-3m."]}, "run_times": {"this_property": ["HSE06 single point with band energies (12 atoms, 54 k-points, bands at 3 k-points): 20 s on 16 vCPUs (AMD EPYC).", "r²SCAN single point, 2 runs (12 atoms): 9 s (45 k-points) and 16 s (144 k-points) on 4 vCPUs (AMD EPYC).", "r²SCAN single point with band energies (12 atoms, 45 k-points, bands at 59 k-points): 7 s on 16 vCPUs (AMD EPYC).", "r²SCAN single point with band energies (12 atoms, 45 k-points, bands at 9 k-points): 11 s on 4 vCPUs (AMD EPYC).", "r²SCAN+SOC single point with band energies (12 atoms, 45 k-points, with a search for the band edges over many further k-points): 8 s on 16 vCPUs (AMD EPYC).", "Together these used 12 vCPU-minutes.", "Of these, the runs added for a study of the band edges with spin–orbit coupling (methods run: r²SCAN, r²SCAN+SOC) used 6.4 vCPU-minutes.", "A calculation may also rest on runs that weren't added for it."]}}